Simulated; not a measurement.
{"formula": "KCuPdF6", "space_group": "P2", "property": "magnetic ground state among collinear orders", "method": {"name": "r²SCAN", "program": "dft", "known_error": "On insulators without a U in our tests, it told rightly whether a magnet has a net moment or is an antiferromagnet in 124 of 135, missed measured ordered moments by 0.4 μB on average, and gave an order to 9 of 22 that really have none. Its competing phases and elements may have used any of our builds. Put on one zero, their energies agreed within 0.13 meV per atom in nine of ten, but about one magnetic run in fifty ended in another state."}, "notes": ["The moments are spins alone, and a site's is that within a sphere whose radius is about 0.4 of its atom's shortest bond.", "A label such as Cu2 counts that element's sites, in the structure's order."], "caution": "Some of these results are doubtful; see the notes after them.", "values": {"magnetic_order": "antiferromagnetic", "kind_of_order_is_decided_in_this_method": true, "net_moment_μB_per_formula_unit": 0.0, "site_moments_μB": {"Cu2": [0.77, -0.77], "Cu1": [0.77, -0.77], "Pd1": [0.61, -0.61], "Pd2": [0.62, -0.62], "F1": [0.03, -0.03], "F6": [0.04, -0.04], "F5": [0.05, -0.05], "F3": [0.03, -0.03]}, "list_of_orders": [{"order": "spins opposed in all of the Cu–Pd pairs at 3.13 Å and all of the Cu–Cu pairs at 5.68 Å (0.8 μB on Pd)", "energy_meV_per_magnetic_atom": -217}, {"order": "Cu opposed to Pd (spins opposed in all of the Cu–Pd pairs at 3.13 Å and none of the Cu–Cu pairs at 5.68 Å) (0.8 μB on Pd)", "energy_meV_per_magnetic_atom": -217}, {"order": "the ground state's order (spins opposed in 5/6 of the Cu–Pd pairs at 3.13 Å and all of the Cu–Cu pairs at 5.68 Å)", "energy_meV_per_magnetic_atom": -196}, {"order": "no moments", "energy_meV_per_magnetic_atom": 0}]}, "structure": {"cell": {"a": 5.445, "b": 9.349, "c": 5.681, "beta": 90.56}, "sites": [["K", "1a", 0, 0, 0], ["K", "1c", 0.5, 0.4782, 0], ["Cu", "1b", 0, 0.6594, 0.5], ["Cu", "1d", 0.5, 0.1564, 0.5], ["Pd", "1b", 0, 0.3289, 0.5], ["Pd", "1d", 0.5, 0.8236, 0.5], ["F", "2e", 0.1283, 0.487, 0.6973], ["F", "2e", 0.1474, 0.1832, 0.7006], ["F", "2e", 0.2094, 0.8153, 0.6938], ["F", "2e", 0.288, 0.6693, 0.3168], ["F", "2e", 0.3445, 0.2981, 0.3107], ["F", "2e", 0.3627, 0.9992, 0.3169]], "relaxed_in": "r²SCAN", "starting_structure": "a calculated one from the Alexandria database"}, "ground_state": {"method": "r²SCAN", "program": "dft", "energy_above_hull_meV_per_atom": 64}, "notes_on_the_results": {"notes": ["By their coarse meshes of k-points, the list's energies can be several meV off.", "The crystal's relaxation began in space group P312 with 9 atoms in the primitive cell, and didn't keep that symmetry.", "Spins are parallel out to 3.09 Å, and opposed in all of the Cu2–Pd2 pairs at 3.11 Å and in all of the Cu1–Pd2 pairs at 3.13 Å.", "This is the lowest state found from 14 collinear starts. The list's distances and energies, per Cu or Pd atom, are from rougher runs with fewer k-points, on one structure from earlier in the search, far from the final one. With the two compared states relaxed and with the full k-points, this state lies 304 meV per Cu or Pd atom below the state without moments. The order that is lowest in the list ends 61 meV per Cu or Pd atom above this one. The list leaves out further states, from −181 up.", "Without a U, the gap in r²SCAN of a compound with moments on an open d shell can be several times too narrow."]}}